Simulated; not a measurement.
{"property": "adsorption energy beyond DFT", "adsorbate": "RuO4", "adsorbate_name": "ruthenium tetroxide", "adsorbate_formula": "O4Ru", "surface": "TiN(111), with a full layer of NH in the places of the next N", "series": ["Adsorption of compounds of Ru on TiN(111), with a full layer of NH in the places of the next N, changing the ligands", "Adsorption of RuO4 on NHx-ended nitrides, changing the nitride", "Adsorption of RuO4 on TiN(111), changing how the surface is ended"], "definition": "The energy of the slab with one adsorbate, less those of the relaxed clean slab and the free adsorbate, so that a negative one means binding. It has no zero-point, thermal or spin–orbit term.", "slab": "The slab was cut from the bulk crystal, with 7 atomic layers, of which 4 are Ti. The lowest 3 are held at the bulk's places. A held layer of O covers its back. Its cell has 48 Ti, 48 N, 12 H and 12 O, and one adsorbate on one side, which is 1.08 per nm².", "structures": "A value beyond DFT is from single points on r²SCAN+rVV10's lattice and structures, and not at its own minimum. The structure with the adsorbate is the lowest found in which it stays whole, from poses that learned potentials proposed. 2 of its O are each bonded to 1 Ti of the surface. It accepts 1 hydrogen bond. Within the slab 3 Ti–N bonds opened.", "methods": {"RPA": "Exact exchange and the RPA's correlation on PBEsol's orbitals, with PAW, cutoffs of 570 eV for the orbitals and 200 eV for the response, and the DFT code's own corrections for that cutoff and for the mesh. It takes the whole slab, without spin, in a cell 28 Å high, with a shifted 2×2 mesh, and the free adsorbate in a box. The slab has Fermi–Dirac smearing of 0.1 eV.", "the functionals": "Plane-wave PAW DFT, with a dipole correction and Gaussian smearing of 0.2 eV, extrapolated to none. r²SCAN+rVV10 relaxed the slabs at a cutoff of 570 eV with a shifted 2×2 mesh, and their energies are single points with a shifted 3×3 mesh. rev-vdW-DF2 and vdW-DF2 each relaxed the lowest structure and its references again, with no search of its own (so a looser form may be lower in it) and with the slab scaled to its own lattice, at 510 eV (570 for vdW-DF2). The free adsorbate is in a box, at Γ with 0.01 eV of smearing. The DFT code's cutoffs are the middle of a smooth edge, and its single points have its search for lower electronic states. The slab's runs have no spin, and that with the adsorbate was tested for a magnetic state."}, "known_errors": {"beyond DFT": "This sort of face and adsorbate is unchecked against measurements. In tests of convergence alone, a finer mesh or a higher response cutoff moved the RPA by 0.01 eV (1%) on average.", "the functionals": "This sort of face wasn't checked against measurements. On others r²SCAN+rVV10 mostly bound small adsorbates too strongly, with mean errors of 23% for atoms, radicals and CO on bare metals, 31% for other molecules there and 41% on bare conducting compounds. Against the RPA on its own structures, on Cu, Ru, Mo and TiN, r²SCAN+rVV10 bound molecules more strongly by 0.42 eV on average (44%, in 38 cases), and atoms and radicals by 0.45 eV (12%, in 17). rev-vdW-DF2 did so by 21% and 13%. In 70 random cases, two searches that were at least as thorough as this one differed by over 0.05 eV in five (by up to 1.2 eV, or about 50%), and in a sixth only one of them found a minimum with the molecule whole. So a lower structure is missed in a few per cent or more. In 25 cases, 1.3 to 2 times the area moved the energy by 0.02 eV on average (1%), and 0.19 at most. On ten metallic faces two more held layers moved CO's and O's energies by 0.06 eV on average (2%), and by 0.13 at most."}, "notes": ["The full, ordered layer is an idealised ending."], "adsorption_energy_eV": {"RPA": -2.43, "r²SCAN+rVV10": -2.78, "rev-vdW-DF2": -2.09, "vdW-DF2": -3.02}, "agreement": "All the methods agree on the sign.", "structure": {"about": "In Å, from the slab's nearest atom, with z along the outward normal.", "cell_ang": [[10.347, 0.0, 0.0], [-5.174, 8.961, 0.0], [0.0, 0.0, 27.0]], "adsorbate": ["Ru 1.21 0.00 2.63", "O 0.32 1.18 1.49", "O 2.86 -0.01 2.16", "O 0.60 0.01 4.19", "O 0.30 -1.18 1.49"], "nearest_atoms_of_the_slab": ["Ti 0.00 0.00 0.00", "H 2.39 -0.01 0.05", "H -1.32 -2.10 0.09", "H -1.32 2.09 0.09", "H 1.53 2.86 0.11", "H 1.53 -2.88 0.11", "N -1.07 -1.56 -0.75", "N -1.07 1.55 -0.74", "H 4.12 -1.51 0.10", "H 4.12 1.49 0.11", "N 1.76 0.00 -0.76", "N 1.59 2.98 -0.90", "N 1.59 -2.99 -0.90", "N 4.18 -1.50 -0.91", "N 4.18 1.49 -0.91", "H -0.94 4.49 0.11", "H -0.94 -4.51 0.11", "Ti -0.13 2.92 -1.97", "Ti -0.13 -2.92 -1.97", "N -1.91 0.00 -3.21", "N 0.74 -1.53 -3.22", "N 0.74 1.52 -3.21"]}, "run_times": ["the RPA on PBEsol's orbitals, in the DFT code, 2 runs (120 to 125 atoms): 220 to 233 s each on one H200.", "the RPA on PBEsol's orbitals, for the free adsorbate, in the DFT code (5 atoms): 15 s on one H200."]}